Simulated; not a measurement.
{"formula": "SnIrTe", "space_group": "P2_1/c", "property": "refractive index and optical absorption", "method": {"name": "r²SCAN by independent particles, moved to HSE06's gap, without excitons, local fields, phonons or spin–orbit coupling", "program": "dft", "known_error": "In our tests on 54 crystals with direct gaps over 1.2 eV, it missed the refractive index measured below the gap by 3% on average, while Abbe numbers were about a quarter too high, and absorption near the edge was often only half the measured."}, "notes": ["If p, d or f levels of Ir and Te form a band edge, spin–orbit coupling mixes them, which can brighten a weak or forbidden transition, though not one that parity forbids.", "The onsets share the error of HSE06's gap. In our tests on nine compounds of Pd, Pt or Ir without moments, none an oxide, fluoride or chloride, HSE06 missed the measured gap by 0.3 eV on average, either way.", "Coordinates of k are in the reciprocal axes of the conventional cell."], "caution": "The crystal's structure or ground state is in some doubt; see the notes after the results.", "values": {"refractive_index_at_long_wavelengths": 4.22, "electronic_permittivity": 17.8, "refractive_index_at_589_nm": 4.69, "refractive_index_at_589_nm_by_polarisation": {"along b": 4.53, "at 12° from a": 4.57, "at 37° from c": 5.03}, "birefringence_at_long_wavelengths": 0.32, "birefringence_at_589_nm": 0.503, "abbe_number": null, "onset_of_direct_absorption_at_1_per_μm_eV": 1.26, "onset_above_band_gap_eV": 0.33, "onset_of_direct_absorption_at_10_per_μm_eV": 1.52, "direct_absorption_at_589_nm_per_μm": 30, "efficiency_of_an_ideal_solar_cell_0.5_μm_thick_by_direct_absorption_percent": 21.8}, "structure": {"cell": {"a": 6.692, "b": 6.634, "c": 6.822, "beta": 115.48}, "sites": [["Sn", "4e", 0.1516, 0.1512, 0.3328], ["Ir", "4e", 0.2343, 0.5025, 0.2126], ["Te", "4e", 0.3449, 0.6271, 0.6254]], "relaxed_in": "r²SCAN", "starting_structure": "a calculated one from the Alexandria database"}, "ground_state": {"method": "r²SCAN", "program": "dft", "energy_above_hull_meV_per_atom": 2, "magnetic_order": "none"}, "notes_on_the_results": {"notes": ["Every transition is moved up by 0.27 eV, which makes the least direct gap 1.19 eV, as in HSE06. The band gap in HSE06 is 0.93 eV, and without phonons nothing is absorbed between the two.", "The transition across r²SCAN's least direct gap, at the zone-boundary point k = (0.5, 0, 0), is weak: its Kane energy 2|p|²/m is 0.14 eV, as a mean over polarisations. The first transition at that point whose mean Kane energy is 1 eV or more lies 0.59 eV higher.", "The polarisations' onsets lie close together: their spread, from where one reaches 1 per μm to where all do, is 0.08 eV.", "Up to 8 eV, the mean ε₂, smoothed by 0.1 eV, has a peak of 21 at 3.7 eV.", "Light of 589 nm lies above the direct gap, so the index there is the real part of a complex one, which we haven't tested and which can change fast with the wavelength. The mean index doesn't rise from 656 nm to 486, where it is 5.05 and 4.67, so it has no Abbe number.", "Sunlight (AM1.5G) offers 51.8 mA/cm² above the band gap of 0.93 eV, of which a film 500 nm thick on a mirror, with no reflection at its front, absorbs 37.5 by direct transitions. With only the radiative loss of a perfect absorber with that gap, a film's efficiency would be 21.8%.", "The remaining notes are on the crystal's structure and ground state.", "Without spin–orbit coupling, a narrow gap in r²SCAN of a compound of Sb, Te, Hg or Tl can be too wide as well as too narrow."]}, "run_times": {"this_property": ["HSE06 single point with band energies (12 atoms, 56 k-points, bands at 9 k-points): 49 s on 16 vCPUs (Intel Xeon 6975P-C).", "HSE06 single point (12 atoms, 56 k-points): 3.4 min on 16 vCPUs (Intel Xeon).", "r²SCAN single point with independent-particle optics (12 atoms, 120 k-points, 60-point k-mesh for the optics, 166 bands, k·p interpolation between the k-points): 2.1 min on 4 vCPUs (AMD EPYC).", "r²SCAN single point with independent-particle optics (12 atoms, 120 k-points, 1 k-point for the optics, 38 empty bands): 43 s on 4 vCPUs (AMD EPYC).", "Together these used 79 vCPU-minutes."]}}